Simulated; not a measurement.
{"formula": "Cs2NaFeCl6", "space_group": "Fm-3m", "property": "the electronic and static permittivities, Born charges and optical vibrations at Γ", "method": {"name": "the dielectric response, starting from the crystal as relaxed in HSEsol", "program": "our DFT code", "run_in": "HSEsol", "as_run": ["Our DFT code calculated the response to a field and the vibrations at Γ by perturbation theory in HSEsol, for the relaxed crystal, in its magnetic order and averaged over that order's domains. The force constants come from a coarser k-mesh than usual, on which soft polar vibrations come out too soft."], "by_quantity": ["birefringence: HSEsol, of the electrons alone, at long wavelengths; in size", "refractive index: HSEsol, of the electrons alone, at long wavelengths"], "in_general": "Perturbation theory gives the electronic permittivity and, except in most magnets, the Born charges. Where it can't take the ground state's functional, another stands in. Harmonic vibrations give the ions' part. Against measurements, r²SCAN's electronic permittivity was typically 5% off (HSE06's 2%), at worst 31% high or 66% low, and the top frequency 3%. Across 120 crystals, r²SCAN's static permittivity was typically 4% off below 20, and 21% above. Our DFT code gives the electrons' response and force constants. A repeat uses VASP. Our own scripts take slopes where runs give only forces or Berry phases, impose symmetry and sum rules, find the modes, and apply Gonze and Lee's formulas."}, "notes": ["Our DFT code calculated the response to a field and the vibrations at Γ by perturbation theory in HSEsol, for the relaxed crystal, in its magnetic order and averaged over that order's domains. The force constants come from a coarser k-mesh than usual, on which soft polar vibrations come out too soft."], "values": {"electronic_permittivity": 3.05, "static_permittivity": 8.1, "refractive_index": 1.746, "birefringence": 0, "lowest_optical_vibration_at_Γ_in_cm⁻¹": 51, "highest_vibration_at_Γ_without_the_longitudinal_shift_in_cm⁻¹": 299, "highest_vibration_at_Γ_with_the_longitudinal_shift_in_cm⁻¹": 307}, "structure": {"cell": {"a": 10.254}, "sites": [["Cs", "8c", 0.25, 0.25, 0.25], ["Na", "4a", 0, 0, 0], ["Fe", "4b", 0.5, 0.5, 0.5], ["Cl", "24e", 0.2685, 0, 0]], "relaxed_in": "HSEsol", "starting_structure": "a measured one from the Crystallography Open Database"}, "notes_on_the_results": {"notes": ["Electronic permittivity ε∞, with the ions held: 3.05. Well below the gap and above the vibrations, the mean gives a refractive index of 1.746.", "Born charges in e, as means over directions: Cs +1.33, Na +1.42, Fe +3.24, Cl −1.22 (principal values −2.01, −0.83 and −0.83).", "Static permittivity, with the ions free and the cell held: 8.11. Of the 5.06 that the ions add to the mean, 2.41 comes from the vibration at 129 cm⁻¹ (kinetic energy 54% Na and 38% Cl), 1.73 from that at 65 cm⁻¹ (52% Cs, 32% Cl and 11% Fe) and 0.92 from that at 262 cm⁻¹ (57% Cl and 42% Fe). The polar vibrations' mean frequency, weighted by what each adds and taken over inverse squares, is 95 cm⁻¹.", "Optical vibrations at Γ, without the longitudinal shift, in cm⁻¹: 51 (×3), 51 (×3), 65* (×3), 106 (×3), 129* (×3), 157 (×3), 184 (×2), 192* (×3), 262* (×3), 299. Those marked * are infrared-active. The lowest one's kinetic energy is 99% Cs, and the highest one's 100% Cl. With the field that a long polar wave brings, the highest frequency in any direction is 307 cm⁻¹, and that vibration's kinetic energy is 54% Cl and 43% Fe."]}, "run_times": {"this_calculation": ["Our DFT code, HSEsol DFPT Γ-point phonons with their ground state (20 atoms, 8 k-points, spin-polarised): 24 min on 32 vCPUs (AMD EPYC).", "Our DFT code, HSEsol single point (20 atoms, 8 k-points, spin-polarised): 2.0 min on 16 vCPUs (Intel Xeon).", "Our DFT code, HSEsol DFPT permittivity and Born charges with their ground state (20 atoms, 8 k-points, spin-polarised): 6.0 min on 32 vCPUs (AMD EPYC).", "Together these used 16 vCPU-hours."]}}